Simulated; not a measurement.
{"material": "amorphous Ge₄₂Te₅₈", "family": "selector and phase-change alloys", "design": {"base": "Te", "second": "Ge", "second_percent": 42, "third": null, "third_percent": 0, "fourth": null, "fourth_percent": 0}, "nominal_atomic_percent": {"Ge": 42.0, "Te": 58.0}, "method": "A learned potential (a NEP) cooled 6 melts of about 100 atoms (starting temperature 1200 K) at 0.7 to 6.3 K/ps, under 0.3 GPa, and another, PET-MAD, annealed them. r²SCAN+rVV10 then relaxed each glass's atoms and volume at 0 K. The melts were cooled under a load, which was chosen to bring six trial glasses near their measured densities. So fast a quench leaves more disorder than a real glass has, and the composition may really crystallise or unmix. VASP then calculated the cells in r²SCAN+rVV10 at one k-point, without spin. A cell counts as relaxed if no force is over 0.15 eV/Å. A learned potential proposes how the ions follow a strain or a field, and directions in which it slides are pinned. That can leave one cell's modulus a fifth too high. The moduli are Voigt's averages, an upper bound. Neighbours are counted within 0.4 Å of the sum of their covalent radii but not across four-membered rings, and their means are over the atoms. The mean bond length averages each kind of bond's median. The formation energy is from the elements' crystals and molecules, whose runs had their own cutoff and k-meshes, with no correction. The electrons' responses are plain r²SCAN's. The spectrum is of independent electrons on a finer mesh, with the empty bands raised by HSE06's shift. Tauc's line is fitted where α is 100,000 to 400,000 per cm. The index is at 1550 nm, from that spectrum alone. The index leaves out the defects' absorption, below the Tauc gap or under 0.25 eV in r²SCAN. A nearly gapless cell's index can be a fifth from the others'.", "check_against_measurements": {"summary": "Against measurements on chalcogenide films and glasses, this method's mean error, and its root-mean-square error in a change, were: density 3% low and 4% (32 cases, and 1 with no value); Young's modulus 14% low and 20% (32 cases); index 7% high and 11% (18 cases); dielectric constant κ 4% high and 24% (8 cases, and 2 with no value); Tauc gap 22% low and 29% (27 cases). Over amorphous materials of all sorts, they were 1% high and 2% for 50 bond lengths, and 1% high and 13% for 53 coordination numbers. Between like materials the Tauc gap did no better than predicting no change. There were too few cases to judge dielectric constant κ. No formation energy or thermal conductivity was compared.", "properties": {"density": {"bar": "met", "least_change_taken_as_resolved": "10%"}, "Young's modulus": {"bar": "missed, with an error in a change of 20%, against a bar of 13% and 44% for predicting no change", "least_change_taken_as_resolved": "22%"}, "refractive index": {"bar": "missed, with an error in a change of 11%, against a bar of 3.5% and 22% for predicting no change", "least_change_taken_as_resolved": "13%"}, "mean bond length": {"bar": "missed, with an error in a change of 2.7% among films, against a bar of 2% and 22% for predicting no change", "least_change_taken_as_resolved": "4%"}, "mean coordination number": {"bar": "missed, with an error in a change of 13% (15% among films), against a bar of 10% and 69% for predicting no change", "least_change_taken_as_resolved": "17%"}}, "failed": {"Tauc gap, between like materials": "an error in a change of 29%, against a bar of 9% and 24% for predicting no change"}}, "density_g_per_cm3": {"mean": 5.574, "standard_error": 0.053, "cells": 6}, "youngs_modulus_gpa": {"mean": 28.922, "standard_error": 1.117, "cells": 6}, "refractive_index": {"mean": 4.822, "standard_error": 0.199, "cells": 4}, "mean_coordination": {"mean": 2.82, "standard_error": 0.021, "cells": 6}, "mean_bond_length_angstrom": {"mean": 2.712, "standard_error": 0.02, "cells": 6}, "formation_energy_ev_per_atom": {"mean": 0.054, "standard_error": 0.005, "cells": 6}, "reuss_lower_bound_on_youngs_modulus_gpa": 26.364, "neighbours": {"Ge": {"Ge": {"number": 0.444, "median_distance_angstrom": 2.541}, "Te": {"number": 2.996, "median_distance_angstrom": 2.716}}, "Te": {"Ge": {"number": 2.17, "median_distance_angstrom": 2.716}, "Te": {"number": 0.201, "median_distance_angstrom": 2.889}}}, "notes_on_the_results": {"remarks": ["3 of the 6 melts showed Bragg peaks at first, and ended amorphous only when cooled again, faster.", "Cell 2 gave no response to a field. Its gap in r²SCAN is under 0.25 eV, which is too narrow for a finite field.", "Cell 3 gave no response to a field. Its gap in r²SCAN is under 0.25 eV, which is too narrow for a finite field.", "Cell 4 gave no response to a field. Its gap in r²SCAN is under 0.25 eV, which is too narrow for a finite field.", "HSE06's highest filled and lowest empty levels at Γ, which may be a defect's, lie 0.72, 0.34, 0.34, 0.22 eV apart in the cells. It puts the six levels on each side of the gap 0.24 eV further apart, on average, than r²SCAN does.", "No Tauc gap is given, since the fitted line ends below the cells' lowest transitions.", "The cells' own indices are 4.423, 4.804, 4.939, 5.294, and those cells' mean density is 5.584 g/cm³.", "These cells' mean spectrum absorbs at the index's wavelength (α is about 100,000 cm⁻¹), so that figure is the real part."]}, "run_times": ["melt and quench on a learned NEP in LAMMPS, and an anneal on PET-MAD-S 1.6, 6 runs (100 atoms): 656 to 902 s each on 4 vCPUs (Intel Xeon).", "r²SCAN+rVV10 relaxation in VASP, 6 runs (100 atoms): 395 to 958 s each on 16 vCPUs (AMD EPYC, Intel Xeon).", "r²SCAN response to a field in VASP (100 atoms): 2,610 s on 16 vCPUs (AMD EPYC).", "r²SCAN+rVV10 force constants in VASP (100 atoms): 658 s on 16 vCPUs (Intel Xeon).", "r²SCAN+rVV10 elastic constants in VASP, 6 runs (100 atoms): 773 to 1,177 s each on 16 vCPUs (AMD EPYC, Intel Xeon).", "HSE06 levels in VASP, 4 runs (100 atoms): 123 to 243 s each on 16 vCPUs (AMD EPYC, Intel Xeon).", "r²SCAN optical spectrum in VASP, 4 runs (100 atoms): 327 to 457 s each on 16 vCPUs (AMD EPYC, Intel Xeon).", "r²SCAN response to a field in VASP, with no result, 3 runs: 69 to 143 s each on 16 vCPUs (AMD EPYC, Intel Xeon)."]}